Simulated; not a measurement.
{"formula": "Cu6GeWS8", "space_group": "P6_3mc", "property": "orbital make-up of the electronic states", "method": {"name": "r²SCAN, with Löwdin's projections of the states", "program": "our DFT code", "known_error": "In our tests on 61 crystals, our DFT code and VASP agreed within 0.05 eV on a centre and 1 point on a share nine times in ten, but another choice of orbitals often changes a share by 10 to 60% of itself, and typically moves a centre by 0.1 eV, or by 0.3 for an early metal's d and 0.7 for a metal's p."}, "notes": ["Our DFT code projects the states on free atoms' orbitals, made orthogonal by Löwdin's method, and our own script averages over energy, so counts and shares are approximate.", "A shell's centre is the mean energy of the middle 80% of its filled states, over all its element's atoms, and its marks are the means around their 10% and 90% points. Its count includes its share of the bonds, so a formally empty shell has one too.", "Energies are from the valence-band top, and states are counted down to −12 eV, or −17 for Ge 4s, Ge 4p, W 5d and S 3p. A shell may have gaps between its marks, so its centre is a mean and needn't be a level. Weight in a distant band can pull a mark far out, and the centre too.", "The shares of the highest filled and the lowest empty state are means over any states that are degenerate with them. Those within 0.3 eV can differ, since a flatter band nearby can outweigh that state.", "The rest of the states lies in shells that aren't named, such as most elements' outer s, or in no orbital, as between the atoms. Most metals' empty p shells aren't projected on, so their neighbours' counts and shares take in part of that weight.", "These states are calculated without spin–orbit coupling, which would split W 5d.", "The remaining notes are on the crystal's structure and ground state.", "r²SCAN puts Cu's and Ag's filled d levels too high, so such a compound's gap is typically 0.6 to 1.1 eV too narrow, and can close."], "structure": {"cell": {"a": 7.516, "c": 12.354}, "sites": [["Cu", "6c", 0.1615, 0.8385, 0], ["Cu", "6c", 0.4968, 0.5032, 0.2487], ["Ge", "2a", 0, 0, 0.2471], ["W", "2b", "1/3", "2/3", 0.8762], ["S", "2a", 0, 0, 0.429], ["S", "2b", "1/3", "2/3", 0.6938], ["S", "6c", 0.164, 0.836, 0.1851], ["S", "6c", 0.4969, 0.5031, 0.9363]], "relaxed_in": "r²SCAN", "starting_structure": "a measured one from the Crystallography Open Database"}, "values": {"filled_shells": {"Cu 3d": {"electrons_per_atom": 9.7, "centre_eV": -2.31, "lower_mark_eV": -4.3, "upper_mark_eV": -1.0}, "Ge 4s": {"electrons_per_atom": 1.3, "centre_eV": -10.53, "lower_mark_eV": -15.0, "upper_mark_eV": -5.8}, "Ge 4p": {"electrons_per_atom": 2.1, "centre_eV": null, "lower_mark_eV": null, "upper_mark_eV": -2.2}, "W 5d": {"electrons_per_atom": 4.9, "centre_eV": null, "lower_mark_eV": null, "upper_mark_eV": -1.6}, "S 3p": {"electrons_per_atom": 4.7, "centre_eV": -4.13, "lower_mark_eV": -6.2, "upper_mark_eV": -0.9}}, "shares_within_0.3_eV_of_the_valence_band_top_percent": {"Cu 3d": 47, "S 3p": 47, "W 5d": 2, "the rest": 3}, "shares_within_0.3_eV_of_the_conduction_band_bottom_percent": {"W 5d": 43, "S 3p": 32, "Cu 3d": 14, "Ge 4p": 1, "Ge 4s": 1, "the rest": 8}, "shares_of_the_highest_filled_state_percent": {"S 3p": 47, "Cu 3d": 45, "W 5d": 4, "the rest": 4}, "shares_of_the_lowest_empty_state_percent": {"S 3p": 31, "Ge 4s": 24, "Cu 3d": 7, "Ge 4p": 3, "W 5d": 1, "the rest": 34}}, "ground_state": {"method": "r²SCAN", "program": "our DFT code", "energy_above_hull_meV_per_atom": 0, "magnetic_order": "none"}, "notes_on_the_results": {"notes": ["Part of Ge 4p lies far down, among the s bands, which pull its lower mark down to −13.7 eV, and can pull its centre too, which comes out at −6.97 eV, so neither is given as a value.", "Part of W 5d lies far down, among the s bands, which pull its lower mark down to −9.4 eV, and can pull its centre too, which comes out at −4.57 eV, so neither is given as a value."]}, "run_times": {"this_property": ["Our DFT code, r²SCAN single point with density of states (32 atoms, 48 k-points, 405-point k-mesh for the density of states): 89 s on 16 vCPUs (AMD EPYC)."]}}